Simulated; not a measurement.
{"formula": "Sr3P4", "space_group": "Fdd2", "property": "lattice thermal conductivity", "of": {"temperature_K": 600}, "method": {"name": "the phonons' Boltzmann equation with three-phonon, four-phonon and isotope scattering, and wave-like tunnelling between branches, on forces from r²SCAN+rVV10", "program": "The DFT code, phono3py 4.13 and FourPhonon 1.3, with our own scripts for the force constants", "known_error": "In our test of r²SCAN near 300 K on 7 crystals with such strongly damped phonons, it was typically a factor of 1.4 from the measured value, and mostly too low."}, "notes": ["The conductivity is a mean over directions, for the perfect lattice as it is at 0 K, whether or not that survives to this temperature.", "The force constants were fitted to the forces in 100 randomly displaced supercells, with Born charges found by perturbation theory with r²SCAN.", "The strongest bonds set the cubic forces' share, which says little of a loosely held atom.", "The carriers' medians are weighted by the heat that each mode carries, and that of the free path needn't be the product of the other two. These medians follow whichever modes still carry the heat, so more scattering can raise them.", "Branches are counted from the lowest at each wavevector.", "The phonons' mesh has 540 wavevectors, and a listed mode's share of the heat is that of all its equivalent wavevectors together. The modes nearest Γ also stand for the longer waves that the mesh misses, so their shares, and those of the lowest frequencies, depend on the mesh.", "Tunnelling between branches is in the conductivity, and is left out of the shares of the heat and of the medians.", "The grains' walls are taken to scatter every phonon. The values by axis within one grain have the bulk crystal's tunnelling.", "An element's sites are numbered in the order in which the structure lists them.", "Wavevectors q are in the reciprocal axes of the conventional cell."], "caution": "Some of these results are doubtful; see the notes after them.", "structure": {"cell": {"a": 14.26, "b": 17.33, "c": 5.833}, "sites": [["Sr", "8a", 0, 0, 0], ["Sr", "16b", 0.0022, 0.1684, 0.5048], ["P", "16b", 0.0808, 0.4988, 1.002], ["P", "16b", 0.0915, 0.1726, 0.9948]], "relaxed_in": "r²SCAN+rVV10", "starting_structure": "a measured one from the Crystallography Open Database"}, "values": {"conductivity_W_per_m_K": 1.4, "conductivity_by_axis_W_per_m_K": {"a": 1.4, "b": 1.2, "c": 1.5}, "isotopically_pure_conductivity_W_per_m_K": 1.4, "conductivity_in_100_nm_grains_W_per_m_K": 1.1, "conductivity_by_axis_within_one_100_nm_grain_W_per_m_K": {"a": 1.1, "b": 0.94, "c": 1.1}, "frequency_below_which_heat_is_carried_in_100_nm_grains_cm-1": {"50%": 49, "90%": 107}, "percent_of_heat_by_the_lowest_three_branches_in_100_nm_grains": 76, "lattice_thermal_diffusivity_mm2_per_s": 0.88, "isochoric_heat_capacity_MJ_per_m3_K": 1.58, "heat_carriers": {"median_free_path_nm": 23, "median_speed_km_per_s": 2.7, "median_lifetime_ps": 7.8, "percent_of_heat_capacity_that_carries_half_the_heat": 0.51}, "frequency_below_which_heat_is_carried_cm-1": {"50%": 44, "90%": 94}, "percent_of_heat_by_frequency_cm-1": {"0 to 20": 11, "20 to 40": 34, "40 to 60": 30, "60 to 80": 11, "80 to 100": 5, "100 to 120": 4, "120 to 140": 2, "over 140": 3}, "percent_of_heat_by_branch": {"1": 26, "2": 27, "3": 29, "4": 3, "5": 2, "6": 2, "7 to 42": 11}, "modes_that_carry_the_most_heat": [{"branch": 3, "at": "q = (1/5, 0, 0)", "equivalent_wavevectors": 2, "frequency_cm-1": 23, "speed_km_per_s": 4.8, "lifetime_ps": 40, "percent_of_heat": 4.3}, {"branch": 3, "at": "q = (0, 1/3, 1/9)", "equivalent_wavevectors": 4, "frequency_cm-1": 45, "speed_km_per_s": 4.8, "lifetime_ps": 14, "percent_of_heat": 3.8}, {"branch": 3, "at": "q = (1/5, 1/3, 1/9)", "equivalent_wavevectors": 8, "frequency_cm-1": 50, "speed_km_per_s": 4.6, "lifetime_ps": 8.3, "percent_of_heat": 3.5}, {"branch": 1, "at": "q = (0, 1/3, 0)", "equivalent_wavevectors": 2, "frequency_cm-1": 19, "speed_km_per_s": 2.9, "lifetime_ps": 52, "percent_of_heat": 3.0}, {"branch": 2, "at": "q = (0, 0, 1/9)", "equivalent_wavevectors": 2, "frequency_cm-1": 19, "speed_km_per_s": 2.9, "lifetime_ps": 50, "percent_of_heat": 3.0}, {"branch": 3, "at": "q = (0, 0, 1/9)", "equivalent_wavevectors": 2, "frequency_cm-1": 32, "speed_km_per_s": 5.0, "lifetime_ps": 13, "percent_of_heat": 2.3}, {"branch": 3, "at": "q = (1/5, 0, 1/9)", "equivalent_wavevectors": 4, "frequency_cm-1": 39, "speed_km_per_s": 4.7, "lifetime_ps": 9.1, "percent_of_heat": 2.2}, {"branch": 1, "at": "q = (1/5, 0, 0)", "equivalent_wavevectors": 2, "frequency_cm-1": 13, "speed_km_per_s": 2.8, "lifetime_ps": 55, "percent_of_heat": 2.0}], "heat_capacity_weighted_anharmonic_linewidth_percent_of_frequency": 5.3, "that_linewidth_without_four_phonon_scattering_percent": 2.8, "cubic_forces_at_classical_thermal_displacements_percent_of_harmonic": 29, "four_phonon_percent_of_heat_carrying_phonons_scattering": 9, "tunnelling_percent_of_conductivity": 14}, "ground_state": {"method": "r²SCAN+rVV10", "program": "dft", "energy_above_hull_meV_per_atom": 0, "magnetic_order": "none"}, "notes_on_the_results": {"notes": ["The conductivity would be 9% higher without four-phonon scattering, and 3% higher in the relaxation-time approximation.", "Our own correction for the longest sound waves, which phono3py's mesh samples poorly, gives 14% of the conductivity.", "Tunnelling isn't calculated again for the mean values without four-phonon scattering, with one isotope of each element and in grains, but is held at 0.19 W/(m K).", "By the fitted force constants, the lowest optical mode at Γ is 78 cm⁻¹, moving the atoms mostly along c, with 80% of its kinetic energy on Sr (70% on Sr2) and 20% on P (12% on P2); and the lowest mode of the waves that double the cell, at the zone-boundary point q = (0, 1, 0), is 52 cm⁻¹, with 68% of its kinetic energy on Sr (46% on Sr2 and 21% on Sr1) and 32% on P (17% on P1 and 15% on P2).", "At 600 K its phonons are strongly damped. Heat then also shifts their frequencies, which is left out, and can change the value by a third or more.", "A separate calculation of its harmonic spectrum, by frozen waves, found no imaginary mode at its own wavevectors.", "The remaining notes are on the crystal's structure and ground state.", "At its size, the gap in r²SCAN+rVV10 is typically 20 to 40% too narrow, by our tests, and can be under half the real one."]}, "run_times": {"this_property": ["Drawing of randomly displaced supercells: 1 s on 4 vCPUs (AMD EPYC).", "r²SCAN+rVV10 single point, 104 runs: from 8 s (42 atoms, 6 k-points) to 29 s (70 atoms, 9 k-points) on 16 vCPUs (AMD EPYC), summing to 28 min.", "r²SCAN DFPT permittivity and Born charges with their ground state (14 atoms, 81 k-points, further k-points of its own for the field's response): 36 s on 16 vCPUs (AMD EPYC).", "phono3py and FourPhonon, phonon Boltzmann transport with three-phonon scattering and randomly sampled four-phonon processes, after a fit of force constants to given forces (14 atoms, 540 three-phonon q-points): 4.2 min on 16 vCPUs (Intel Xeon).", "Together these used 8.6 vCPU-hours."]}}